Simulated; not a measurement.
{"what": "Modifying a surface, as before an etch: added H, on bare ZrN(100)", "coverage": "8 H atoms in the cell, which is 9.5 per nm², or 1 for each (1×1) cell of the unreconstructed face", "series": "The coverage changes, through 1, 2, 4, 6, 8, 12, 16 and 24 in the cell.", "method": "Plane-wave PAW DFT in our DFT code, with a smooth cutoff centred on 570 eV, a shifted 4×4 mesh, a dipole correction, and Gaussian smearing of 0.2 eV, extrapolated to zero. Slabs and gases were relaxed in r²SCAN+rVV10. RPBE and rev-vdW-DF2 are single points on the r²SCAN+rVV10 structures and lattice, and of those only rev-vdW-DF2 has dispersion. The cell keeps the untreated lattice, so a modified layer can be strained. Energies have no zero-point, thermal or spin–orbit terms, and none is a barrier. Each slab's energy had a search for lower electronic states, spin-polarised ones included. Each gas is the lowest of a few shapes, in each functional's own lowest spin, which needn't be the measured ground state.", "starting_surface": "Zr₃₂N₃₂, over 83.8 Å². The slab was cut from the bulk crystal, with 4 atomic layers. The lowest 2 are held at the bulk's places.", "search": "Basin hopping with short anneals, on the learned potentials PET-MAD-XS and PET-MAD-S (1.6), which have no spin, tried 12,275 structures, with the added atoms on the surface, in its bonds and beneath it. From the lowest, 200 more were tried on another learned potential. The lowest structures on like materials and with other added elements were also tried here, first on a learned potential. The surface's own atoms could move, but none was added or lost. A structure didn't count if a molecule had come off (but for a hydride that hydrogen bonds hold), if two like added atoms had bonded, if one lay among the held atoms, or if it stood over 6 Å above the starting top. DFT calculated 20 of them and relaxed 5, with PET-MAD-S choosing the optimiser's steps. DFT ranked them without spin, apart from the few that had a search for lower states. The lowest in this cell needn't be the real surface's form, nor one that it can reach.", "known_errors": "This surface's values haven't been checked against measurements. On elemental metals, r²SCAN+rVV10 overbound 14 measured adatoms by a mean 12% of their bonds (0.41 eV), and RPBE erred by 5%. Against nine measured enthalpies of reactions among main-group gases, the bare electronic energies were off by a mean 2% (0.16 eV) in r²SCAN+rVV10, 8% in RPBE, 5% in rev-vdW-DF2 and 2% in HSE06. Against four of tungsten's fluorides, which also lack spin–orbit coupling, r²SCAN+rVV10 overbound by a mean 7% (0.9 eV). Removal energies haven't been checked against measurements, and aren't etch rates. They can jump by several eV between coverages, with how well the hole heals. Of about 1,600 whose remaining atoms another calculation also reached, a fifth were over 10% lower with the rest in its lowest known form. RPBE's removal energies can be far below the others'. In one test each on Si, TiN and HfO₂, relaxing the slabs in RPBE at its own volume raised them by 1, 5 and 19% (up to 0.65 eV), which closed under a fifth of that difference. A second search, twice as hard and from another seed, ended over 0.05 eV a cell above or below the first in 3 of 78 plain overlayers, and in 33 of 76 rebuilt layers. Those 33 differed by a median 3% of the mean reaction energy (0.04 eV), and four by over 10%. On the same structures and one k-point, VASP differed from our DFT code by a mean 0.7% in both 173 reaction energies (0.01 eV) and 100 removal energies (0.03 eV).", "lowest_structure_in_r²SCAN+rVV10": "The added atoms lie on the surface, and break none of its back bonds.", "reaction_energies_eV (negative is downhill)": [{"reaction": "1/2 H₂(g) → H(surface)", "mean_from_the_starting_surface": {"r²SCAN+rVV10": -0.15, "RPBE": 0.11, "rev-vdW-DF2": 0.0}, "methods_on_its_sign": "they disagree", "mean_from_6_to_8_in_the_cell": {"r²SCAN+rVV10": -0.22, "RPBE": 0.03, "rev-vdW-DF2": -0.07}}, {"reaction": "H(g) → H(surface)", "mean_from_the_starting_surface": {"r²SCAN+rVV10": -2.49, "RPBE": -2.18, "rev-vdW-DF2": -2.43}, "methods_on_its_sign": "they agree"}], "taking_off_an_atom": {"about": "The energy to take one atom of the surface into the gas, alone or with ligands from within 5 Å. PET-MAD-S ranked up to 12 unlike atoms that have enough within that reach, mostly with only their own and the nearest others, and DFT relaxed what the easiest of those left behind. That had no further search, so each value is an upper bound on its reaction's energy in this cell. A lone atom was taken from a modified site. Bonds and moves are net changes, since a like atom can drop into the hole. Only these products were tried.", "from_this_surface": [{"leaves_as": "Zr(g)", "its_unpaired_electrons_in_r²SCAN+rVV10": 4, "energy_eV": {"r²SCAN+rVV10": 10.47, "RPBE": 9.51, "rev-vdW-DF2": 11.13}, "methods_on_the_sign": "they agree", "bonds_cut": {"Zr–N": 5, "Zr–H": 2}, "atoms_tried": 2, "largest_move_of_the_rest_Å": 0.91}, {"leaves_as": "NH₃(g)", "its_unpaired_electrons_in_r²SCAN+rVV10": 0, "energy_eV": {"r²SCAN+rVV10": 3.39, "RPBE": 1.76, "rev-vdW-DF2": 2.91}, "methods_on_the_sign": "they agree", "bonds_cut": {"Zr–N": 5, "Zr–H": 6}, "its_ligands": "It had none of its 3 ligands, and took 3 from other atoms.", "atoms_tried": 2, "largest_move_of_the_rest_Å": 0.33}], "from_the_starting_surface": [{"leaves_as": "Zr(g)", "its_unpaired_electrons_in_r²SCAN+rVV10": 4, "energy_eV": {"r²SCAN+rVV10": 8.88, "RPBE": 8.31, "rev-vdW-DF2": 9.48}, "methods_on_the_sign": "they agree", "bonds_cut": {"Zr–N": 5}, "atoms_tried": 1, "largest_move_of_the_rest_Å": 0.18}]}, "the_modified_layer": {"about": "All in r²SCAN+rVV10, as means over each group. For the surface's own atoms, two numbers are the values before and after the modification. Bonds are judged by distance. A back bond joins two of the starting surface's atoms, other than H and terminal groups, and counts as broken once it's 25% longer or another atom has gone into it. ICOHP (more negative for a stronger covalent bond, and not a bond energy) and the bond order ICOBI come from our DFT code's own, still provisional projection, and compare only between bonds of the same elements. Bader's charges are left out where their basins are in doubt. Löwdin's depend on the projection, and show only trends.", "added_atoms": [{"atoms": "8 H, bonded to 2 Zr", "height_over_those_Å": 1.3, "Bader_charge_e": -0.53, "Löwdin_charge_e": -0.23, "H–Zr": {"length_Å": 2.086, "ICOHP_eV": -2.08, "ICOBI": 0.4}}], "lowest_and_highest_added_atom_over_the_starting_top_Å": [1.61, 1.61], "mean_distance_to_the_nearest_like_added_atom_Å": {"H": 2.47}, "the_surface's_atoms": [{"atoms": "4 Zr, bonded to 2 H of the added atoms", "rise_Å": 0.29, "Bader_charge_e": [1.99, 2.24], "change_of_Löwdin_charge_e": 0.18, "back_bonds_an_atom": {"before": 5.0, "kept": 5.0}, "kept_back_bonds": {"to": "N", "length_Å": [2.268, 2.321], "ICOHP_eV": [-3.69, -3.25], "ICOBI": [0.581, 0.508]}}, {"atoms": "2 Zr, bonded to 4 H of the added atoms", "rise_Å": 0.63, "Bader_charge_e": [1.99, 2.22], "change_of_Löwdin_charge_e": 0.12, "back_bonds_an_atom": {"before": 5.0, "kept": 5.0}, "kept_back_bonds": {"to": "N", "length_Å": [2.268, 2.509], "ICOHP_eV": [-3.68, -2.2], "ICOBI": [0.581, 0.367]}}], "broken_back_bonds_in_the_cell": 0}, "levels_eV": {"work_function_before_and_after": {"r²SCAN+rVV10": [2.29, 4.63], "RPBE": [2.13, 4.49], "rev-vdW-DF2": [2.72, 4.86]}, "its_change": {"r²SCAN+rVV10": 2.34, "RPBE": 2.37, "rev-vdW-DF2": 2.14}}, "other_structures": {"others_that_r²SCAN+rVV10_relaxed_to_within_0.01_to_0.2_eV_a_cell": 1, "some_with_other_sites_or_bonds (which needn't be the next lowest)": [{"r²SCAN+rVV10_energy_above_this_one_eV_a_cell": 0.28, "added_atoms": "3 H bonded to 1 N; 2 H bonded to 1 Zr; 2 H bonded to 2 Zr; 1 H bonded to 5 Zr. Broken bonds of the surface's own: 5. New ones: 1."}]}, "structure": {"about": "Relaxed in r²SCAN+rVV10, in Cartesian Å, and without its 32 deepest atoms.", "cell": [[9.154, 0.0, 0.0], [0.0, 9.154, 0.0], [0.0, 0.0, 26.0]], "added": ["H 3.52 3.53 10.53", "H 1.05 3.52 10.53", "H 3.53 1.05 10.53", "H 8.10 8.10 10.53", "H 5.63 5.63 10.53", "H 5.63 8.10 10.53", "H 1.05 1.05 10.53", "H 8.10 5.63 10.53"], "others": ["Zr 2.29 2.29 9.40", "Zr 6.87 6.87 9.40", "Zr 9.15 9.15 9.06", "Zr 4.58 4.58 9.06", "Zr 0.00 4.58 9.06", "Zr 4.58 0.00 9.06", "Zr 2.29 6.87 8.74", "Zr 6.87 2.29 8.74", "N 2.29 4.66 8.73", "N 0.08 6.87 8.73", "N 4.50 6.87 8.73", "N 2.29 9.07 8.73", "N 4.66 2.29 8.73", "N 6.87 4.50 8.73", "N 6.87 0.08 8.73", "N 9.07 2.29 8.73", "N 0.00 4.58 6.70", "N 0.00 9.15 6.70", "N 4.58 4.58 6.70", "N 4.58 0.00 6.70", "N 6.87 6.87 6.70", "N 2.29 2.29 6.70", "N 2.29 6.87 6.65", "N 6.87 2.29 6.65", "Zr 6.87 4.62 6.57", "Zr 9.11 6.87 6.57", "Zr 0.04 2.29 6.57", "Zr 4.62 6.87 6.57", "Zr 2.29 0.04 6.57", "Zr 6.87 9.11 6.57", "Zr 2.29 4.54 6.57", "Zr 4.54 2.29 6.57"]}, "run_times": ["r²SCAN+rVV10 relaxation of the starting surface in our DFT code, with other functionals' single points (64 atoms): 1,320 s on 16 vCPUs (AMD EPYC).", "r²SCAN+rVV10 relaxations of a gas in our DFT code, with other functionals' single points, 4 runs (1 to 4 atoms): 29 to 553 s each on 8 vCPUs (AMD EPYC, Intel Xeon).", "relaxations with the treatment undone, on the learned potential PET-MAD-S (1.6): 35 s on 32 vCPUs (AMD EPYC 9755).", "r²SCAN+rVV10 relaxations of the surfaces that products leave behind, in our DFT code, with other functionals' single points, 2 runs (63 to 71 atoms): 654 to 1,539 s each on 32 vCPUs (AMD EPYC, Intel Xeon).", "basin hopping on the learned potentials PET-MAD-XS and PET-MAD-S (1.6), 2 runs (72 atoms): 840 to 881 s each on 16 vCPUs (Intel Xeon).", "random changes to structures, with no calculation: 6 s on 4 vCPUs (Intel Xeon).", "relaxations with a learned potential, and not DFT, 3 runs (72 atoms): 1 to 15 s each on one shared H100.", "r²SCAN+rVV10 relaxations of a coverage's candidates in our DFT code, with other functionals' single points (72 atoms): 2,489 s on 32 vCPUs (Intel Xeon)."]}